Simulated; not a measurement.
{"formula": "CoRh4CuGa2", "space_group": "P4/mmm", "property": "electric field gradients and quadrupole couplings", "method": {"name": "r²SCAN", "program": "dft", "known_error": "In our tests on 74 crystals, none a known magnet or with a U, 83 quadrupole couplings lay typically 10% from the measured ones, but small ones can be far off, and in four salts with nearly degenerate d orbitals Fe's Mössbauer splittings were mostly 1.6 to 3 times too large."}, "notes": ["The gradients are for atoms at rest. Vzz is the tensor's principal value of largest size. A coupling is the size of eQVzz/h, for the isotope's tabulated quadrupole moment Q (Stone, IAEA, INDC(NDS)-0833, 2021). A site's number counts its element's sites in the structure's order.", "The gradients are those of the magnetic state, whose order, uneven filling of the orbitals or slight distortion can give a site a gradient or an asymmetry that the structure's symmetry forbids. Where it makes a site's atoms differ, the largest is given. An NQR line leaves out the hyperfine field of that order, which would split it.", "The remaining notes are on the crystal's structure and ground state.", "r²SCAN puts the magnetic metals Cr, Fe and Co too low in energy beside many of their compounds, so one that has been made can seem unstable, most of all where that element is among its competing phases.", "r²SCAN can give a metal moments that are too large, or that the real one lacks, and can choose the wrong order."], "caution": "Some of these results are doubtful; see the notes after them.", "structure": {"cell": {"a": 4.217, "c": 5.903}, "sites": [["Co", "1a", 0, 0, 0], ["Rh", "4i", 0, 0.5, 0.2489], ["Cu", "1d", 0.5, 0.5, 0.5], ["Ga", "1b", 0, 0, 0.5], ["Ga", "1c", 0.5, 0.5, 0]], "relaxed_in": "r²SCAN", "starting_structure": "a calculated one from the Open Quantum Materials Database"}, "values": {"sites": {"Co": {"Vzz_1e21_V_per_m2": -14.2, "asymmetry": 0.0, "isotope": "59Co", "quadrupole_coupling_size_MHz": 144, "highest_NQR_line_MHz": 30.8}, "Rh": {"Vzz_1e21_V_per_m2": 1.54, "asymmetry": 0.47}, "Cu": {"Vzz_1e21_V_per_m2": 0.41, "asymmetry": 0.0, "Vzz_axis": "along c", "isotope": "63Cu", "quadrupole_coupling_size_MHz": 2.16, "highest_NQR_line_MHz": 1.08}, "Ga1": {"Vzz_1e21_V_per_m2": 0.31, "asymmetry": 0.0, "isotope": "69Ga", "quadrupole_coupling_size_MHz": 1.29, "highest_NQR_line_MHz": 0.647}, "Ga2": {"Vzz_1e21_V_per_m2": -0.16, "asymmetry": 0.0, "isotope": "69Ga", "quadrupole_coupling_size_MHz": 0.673, "highest_NQR_line_MHz": 0.336}}}, "ground_state": {"method": "r²SCAN", "program": "dft", "energy_above_hull_meV_per_atom": 27, "magnetic_order": "ferromagnetic"}, "notes_on_the_results": {"notes": ["At Cu, a coarser mesh of k-points changes the gradient by 9%.", "By Löwdin's projections, Cu's d orbitals hold 9.70 electrons, and dxy + dx²−y² − (dxz + dyz)/2 − dz² is +0.01, with z along the axis of Vzz. These counts move charge from anions to cations, so they compare only between sites with like neighbours, and to about 0.03 electron. A positive imbalance makes Vzz more positive, but uneven p orbitals, which aren't counted, often outweigh it.", "At Co, Rh, Ga1 and Ga2, a coarser mesh of k-points may change the gradient by up to a quarter, or by 0.04 × 10²¹ V/m² where it is small."]}, "run_times": {"this_property": ["r²SCAN single point with electric field gradients, 2 runs (8 atoms, spin-polarised): 46 s (1,694 k-points) and 75 s (3,872 k-points) on 16 vCPUs (AMD EPYC).", "r²SCAN single point (8 atoms, 810 k-points, spin-polarised): 86 s on 4 vCPUs (AMD EPYC).", "Together these used 38 vCPU-minutes."]}}